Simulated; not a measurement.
{"formula": "CuInAl4S8", "space_group": "R3m", "property": "elastic stiffness", "method": {"name": "r²SCAN, from the stresses under strains of about 1% with the atoms relaxed, at 0 K", "program": "dft", "known_error": "In our tests of r²SCAN on semiconductors and insulators without moments, the bulk modulus was typically 6% from the measured one (167 crystals), and the shear modulus 4%, mostly too high (57)."}, "notes": ["The constants are the independent ones, in Voigt's notation, with x along a and y in the plane of a and b.", "The first three moduli are a polycrystal's, as Hill's means of Reuss's and Voigt's bounds, and they give the sound speeds and the Debye temperature. The hydrostatic bulk modulus is a single crystal's, in the limit of zero pressure. The minimum conductivity is Cahill's estimate of what vibrations alone would carry in the same solid fully disordered, at high temperature, and isn't the crystal's.", "An elastically stable crystal can still have unstable vibrations.", "The remaining notes are on the crystal's structure and ground state.", "r²SCAN puts Cu's and Ag's filled d levels too high, so such a compound's gap is typically 0.6 to 1.1 eV too narrow, and can close."], "values": {"bulk_modulus_GPa": 91.8, "shear_modulus_GPa": 44.4, "young_modulus_GPa": 115, "poisson_ratio": 0.29, "elastically_stable": true, "elastic_constants_GPa": {"C11": 161, "C12": 60.4, "C13": 50.9, "C33": 180, "C44": 39.6, "C14": 18.1}, "density_g_per_cm3": 3.48, "hydrostatic_bulk_modulus_GPa": 91.8, "bulk_modulus_bounds_GPa": [91.8, 91.8], "shear_modulus_bounds_GPa": [40.3, 48.6], "universal_anisotropy_index": 1.0, "bulk_over_shear_modulus": 2.07, "young_moduli_along_x_y_z_GPa": [117, 117, 157], "linear_compressibilities_along_x_y_z_per_TPa": [3.72, 3.72, 3.45], "longitudinal_sound_speed_km_per_s": 6.59, "transverse_sound_speed_km_per_s": 3.57, "mean_sound_speed_km_per_s": 3.99, "debye_temperature_K": 449, "minimum_lattice_thermal_conductivity_W_per_m_K": 1.1}, "structure": {"cell": {"a": 7.128, "c": 17.661}, "sites": [["Cu", "3a", 0, 0, 0], ["In", "3a", 0, 0, 0.3699], ["Al", "3a", 0, 0, 0.7504], ["Al", "9b", 0.1571, 0.8429, 0.21], ["S", "3a", 0, 0, 0.1311], ["S", "3a", 0, 0, 0.6179], ["S", "9b", 0.1605, 0.8395, 0.4658], ["S", "9b", 0.1705, 0.8295, 0.9499]], "relaxed_in": "r²SCAN", "starting_structure": "a calculated one from the Materials Project"}, "ground_state": {"method": "r²SCAN", "program": "dft", "energy_above_hull_meV_per_atom": 29, "magnetic_order": "none"}, "run_times": {"this_property": ["r²SCAN relaxation in a fixed cell for the elastic constants, 5 runs (14 atoms, 4×4×4 k-mesh): from 27 s (5 steps) to 70 s (3 steps) on 4 vCPUs (AMD EPYC), summing to 3.1 min."]}}